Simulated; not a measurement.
{"formula": "Y6SnAs3S2", "space_group": "C2/m", "property": "Mössbauer parameters", "of": {"nucleus": "119Sn"}, "method": {"name": "r²SCAN", "program": "dft", "known_error": "In our tests its isomer shifts missed 27 measured ones by 0.12 mm/s on average, and its splittings were typically a quarter off, and too large for tin(II)."}, "notes": ["The parameters are for atoms at rest. Velocities are for the γ ray of 23.87 keV. The splitting has the sign of eQVzz, for the excited level's tabulated quadrupole moment Q of −132 mb (Stone, IAEA, INDC(NDS)-0833, 2021).", "The isomer shift is against CaSnO₃ or SnO₂, from the density at the nucleus by a straight line that is fitted to the measured shifts of 27 sites. How well it ranks similar crystals hasn't been tested.", "Spin–orbit coupling is left out, which can move the gradients at and beside Sn. In our tests it moved some heavy elements' by next to nothing, and Bi's in Bi₂Se₃ by over half."], "values": {"sites": {"Sn": {"isomer_shift_mm_per_s": 1.96, "quadrupole_splitting_mm_per_s": -0.44, "Vzz_1e21_V_per_m2": 5.12, "asymmetry": 0.46, "Vzz_axis": "along b"}}}, "structure": {"cell": {"a": 17.901, "b": 4.088, "c": 8.259, "beta": 103.24}, "sites": [["Y", "4i", 0.1669, 0, 0.5854], ["Y", "4i", 0.1708, 0, 0.0839], ["Y", "4i", 0.4986, 0, 0.738], ["Sn", "2a", 0, 0, 0], ["As", "2c", 0, 0, 0.5], ["As", "4i", 0.333, 0, 0.1701], ["S", "4i", 0.3296, 0, 0.6594]], "relaxed_in": "r²SCAN", "starting_structure": "a calculated one from the Alexandria database"}, "ground_state": {"method": "r²SCAN", "program": "dft", "energy_above_hull_meV_per_atom": 44, "magnetic_order": "none"}, "notes_on_the_results": {"notes": ["At Sn, a coarser mesh of k-points changes the quadrupole splitting by 0.03 mm/s.", "By Löwdin's projections, Sn's valence shell holds 1.36 s and 3.32 p electrons, of which the p orbital along the axis of Vzz holds 1.05 electrons, and the two across it 1.13 each on average. These counts move charge from anions to cations, so they compare only between sites with like neighbours, and to about 0.03 electron. In our tests an imbalance of under 0.2 electron followed the gradient poorly. In a few test crystals an s electron was worth about +3.6 mm/s of shift, and a p electron −0.4."]}, "run_times": {"this_property": ["r²SCAN single point with electric field gradients, 2 runs (12 atoms): 11 s (288 k-points) and 24 s (756 k-points) on 16 vCPUs (AMD EPYC).", "r²SCAN single point (12 atoms, 288 k-points): 18 s on 16 vCPUs (AMD EPYC).", "Together these used 14 vCPU-minutes."]}}